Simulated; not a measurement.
{"formula": "C6H8Cl2CuN4", "space_group": "P-1", "property": "orbital make-up of the electronic states", "method": {"name": "r²SCAN+rVV10, with Löwdin's projections of the states", "program": "our DFT code", "known_error": "In our tests on 61 crystals, our DFT code and VASP agreed within 0.05 eV on a centre and 1 point on a share nine times in ten, but another choice of orbitals often changes a share by 10 to 60% of itself, and typically moves a centre by 0.1 eV, or by 0.3 for an early metal's d and 0.7 for a metal's p."}, "notes": ["Our DFT code projects the states on free atoms' orbitals, made orthogonal by Löwdin's method, and our own script averages over energy, so counts and shares are approximate.", "A shell's centre is the mean energy of the middle 80% of its filled states, over all its element's atoms, and its marks are the means around their 10% and 90% points. Its count includes its share of the bonds, so a formally empty shell has one too.", "Energies are from the valence-band top, and states are counted down to −12 eV. A shell may have gaps between its marks, so its centre is a mean and needn't be a level. Weight in a distant band can pull a mark far out, and the centre too.", "The shares of the highest filled and the lowest empty state are means over any states that are degenerate with them. Those within 0.3 eV can differ, since a flatter band nearby can outweigh that state.", "The rest of the states lies in shells that aren't named, such as most elements' outer s, or in no orbital, as between the atoms. Most metals' empty p shells aren't projected on, so their neighbours' counts and shares take in part of that weight.", "The remaining notes are on the crystal's structure and ground state.", "r²SCAN binds monovalent Cu in halides too weakly against divalent Cu and the metal, by 0.3 to 0.5 eV for each Cu atom in our tests against measurement. So it makes the real CuCl, CuBr and CuI unstable, and halides with less Cu too stable.", "Without a U, the gap in r²SCAN+rVV10 of a compound with moments on an open d shell can be several times too narrow.", "r²SCAN+rVV10 can choose the wrong magnetic order, or give one to a crystal that really has none."], "caution": "Some of these results are doubtful; see the notes after them.", "values": {"filled_shells": {"Cu 3d": {"electrons_per_atom": 9.3, "centre_eV": -2.14, "lower_mark_eV": -3.9, "upper_mark_eV": -0.6}, "C 2p": {"electrons_per_atom": 2.9, "centre_eV": -4.95, "lower_mark_eV": -9.9, "upper_mark_eV": -1.1}, "N 2p": {"electrons_per_atom": 3.4, "centre_eV": -5.74, "lower_mark_eV": -10.4, "upper_mark_eV": -1.2}, "H 1s": {"electrons_per_atom": 0.6, "centre_eV": -7.16, "lower_mark_eV": -10.5, "upper_mark_eV": -4.8}, "Cl 3p": {"electrons_per_atom": 5.6, "centre_eV": -1.82, "lower_mark_eV": -3.4, "upper_mark_eV": -0.5}}, "shares_within_0.3_eV_of_the_valence_band_top_percent": {"Cl 3p": 46, "Cu 3d": 39, "N 2p": 8, "C 2p": 2, "the rest": 5}, "shares_within_0.3_eV_of_the_conduction_band_bottom_percent": {"Cu 3d": 56, "Cl 3p": 24, "N 2p": 10, "C 2p": 1, "H 1s": 1, "the rest": 9}, "shares_of_the_highest_filled_state_percent": {"Cl 3p": 55, "Cu 3d": 41, "N 2p": 1, "C 2p": 1, "the rest": 2}, "shares_of_the_lowest_empty_state_percent": {"Cu 3d": 56, "Cl 3p": 23, "N 2p": 10, "C 2p": 1, "H 1s": 1, "the rest": 8}, "other_spins_edge_below_the_valence_band_top_eV": 0.11, "other_spins_edge_above_the_conduction_band_bottom_eV": 2.87, "top_and_bottom_have_opposite_spins": false}, "structure": {"cell": {"a": 3.705, "b": 8.806, "c": 13.63, "alpha": 86.62, "beta": 87.07, "gamma": 78.5}, "sites": [["Cu", "2i", -0.0003, 0.4986, 0.2502], ["C", "2i", 0.0313, 0.1672, 0.2009], ["C", "2i", 0.1098, 0.169, 0.5478], ["C", "2i", 0.1202, 0.0723, 0.1211], ["C", "2i", 0.2374, 0.1666, 0.0463], ["C", "2i", 0.2933, 0.1717, 0.6991], ["C", "2i", 0.31, 0.0766, 0.6197], ["N", "2i", 0.0103, 0.6911, 0.4156], ["N", "2i", 0.0905, 0.3096, 0.1765], ["N", "2i", 0.0964, 0.3123, 0.6767], ["N", "2i", 0.2151, 0.3064, 0.0822], ["H", "2i", 0.0393, 0.148, 0.4748], ["H", "2i", 0.0751, 0.8581, 0.7264], ["H", "2i", 0.1021, 0.9519, 0.1186], ["H", "2i", 0.1862, 0.5982, 0.4453], ["H", "2i", 0.294, 0.4024, 0.0502], ["H", "2i", 0.3335, 0.1465, 0.9715], ["H", "2i", 0.4163, 0.1481, 0.7697], ["H", "2i", 0.4476, 0.957, 0.6155], ["Cl", "2i", 0.3597, 0.6167, 0.1333], ["Cl", "2i", 0.3851, 0.6088, 0.6329]], "relaxed_in": "r²SCAN+rVV10", "starting_structure": "a measured one from the Crystallography Open Database"}, "ground_state": {"method": "r²SCAN+rVV10", "program": "our DFT code", "energy_above_hull_meV_per_atom": 262, "magnetic_order": "ferromagnetic", "kind_of_order_is_decided_in_this_method": false}, "notes_on_the_results": {"notes": ["What a shell has below the lowest energy that is counted, as in the 2s bands of N, O and F, is left out, so its count can be short. That limit may run through a band here, so the marks and centres of N 2p and H 1s may depend on it.", "The remaining notes are on the crystal's structure and ground state.", "The magnetic order is undecided, since the lowest states are too close to rank with confidence.", "The gap depends on the order: in r²SCAN+rVV10 and on the same k-points, another state, with opposed spins and no net moment, has a gap that is 0.17 eV wider."]}, "run_times": {"this_property": ["Our DFT code, r²SCAN+rVV10 single point with density of states (42 atoms, 63 k-points, 420-point k-mesh for the density of states, spin-polarised): 3.0 min on 16 vCPUs (AMD EPYC)."]}}